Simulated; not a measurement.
{"formula": "NiPt6Al2", "space_group": "Fmmm", "property": "altermagnetism and spin splitting", "method": {"name": "r²SCAN", "program": "dft", "known_error": "Its classing of a given order agreed with a second analysis for all 137 antiferromagnets in our tests, so it is as sure as the calculated order and structure."}, "notes": ["The values leave out spin–orbit coupling.", "The remaining notes are on the crystal's structure and ground state.", "r²SCAN can give a metal moments that are too large, or that the real one lacks, and can choose the wrong order."], "values": {"is_altermagnet": false, "largest_spin_moment_within_a_sphere_μB": 0.7}, "structure": {"cell": {"a": 3.918, "b": 11.129, "c": 11.764}, "sites": [["Ni", "4a", 0, 0, 0], ["Pt", "8h", 0, 0.3413, 0], ["Pt", "16m", 0, 0.1526, 0.1682], ["Al", "8i", 0, 0, 0.3423]], "relaxed_in": "r²SCAN", "starting_structure": "a calculated one from the Alexandria database"}, "ground_state": {"method": "r²SCAN", "program": "dft", "energy_above_hull_meV_per_atom": 5, "magnetic_order": "antiferromagnetic"}, "notes_on_the_results": {"notes": ["In the calculated order, spins are parallel out to 3.92 Å, and opposed in all of the Ni–Ni pairs at 5.90 Å and in none at 6.20 Å. The real crystal's pattern can be another.", "It isn't an altermagnet, since a translation takes one spin's atoms to the other's, which makes the two spins' bands the same at every k-point. None of the orders that were searched is one."]}}